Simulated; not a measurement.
{"formula": "C2H5Cd2N5O8S2", "space_group": "P-1", "property": "orbital make-up of the electronic states", "method": {"name": "r²SCAN+rVV10, with Löwdin's projections of the states", "program": "our DFT code", "known_error": "In our tests on 61 crystals, our DFT code and VASP agreed within 0.05 eV on a centre and 1 point on a share nine times in ten, but another choice of orbitals often changes a share by 10 to 60% of itself, and typically moves a centre by 0.1 eV, or by 0.3 for an early metal's d and 0.7 for a metal's p."}, "notes": ["Our DFT code projects the states on free atoms' orbitals, made orthogonal by Löwdin's method, and our own script averages over energy, so counts and shares are approximate.", "A shell's centre is the mean energy of the middle 80% of its filled states, over all its element's atoms, and its marks are the means around their 10% and 90% points. Its count includes its share of the bonds, so a formally empty shell has one too.", "In our tests against measurement (in arXiv:1505.05245 and arXiv:2007.11150), r²SCAN put the d states of Zn and Cd 1.6 to 3.2 eV too high.", "Energies are from the valence-band top, and states are counted down to −12 eV, or −17 for Cd 4d. A shell may have gaps between its marks, so its centre is a mean and needn't be a level. Weight in a distant band can pull a mark far out, and the centre too.", "The shares of the highest filled and the lowest empty state are means over any states that are degenerate with them. Those within 0.3 eV can differ, since a flatter band nearby can outweigh that state.", "The remaining notes are on the crystal's structure and ground state.", "The gap in r²SCAN+rVV10 is typically 20 to 30% too narrow, by our tests."], "caution": "Some of these results are doubtful; see the notes after them.", "values": {"filled_shells": {"Cd 4d": {"electrons_per_atom": 10.0, "centre_eV": -7.6, "lower_mark_eV": -8.7, "upper_mark_eV": -5.8}, "C 2p": {"electrons_per_atom": 1.9, "centre_eV": -7.01, "lower_mark_eV": -11.1, "upper_mark_eV": -3.3}, "O 2p": {"electrons_per_atom": 5.0, "centre_eV": -4.48, "lower_mark_eV": -8.8, "upper_mark_eV": -2.0}, "N 2p": {"electrons_per_atom": 3.9, "centre_eV": -5.8, "lower_mark_eV": -10.9, "upper_mark_eV": -1.0}, "H 1s": {"electrons_per_atom": 0.5, "centre_eV": -8.56, "lower_mark_eV": -11.5, "upper_mark_eV": -6.5}, "S 3p": {"electrons_per_atom": 1.2, "centre_eV": -7.65, "lower_mark_eV": -9.0, "upper_mark_eV": -5.2}}, "shares_within_0.3_eV_of_the_valence_band_top_percent": {"N 2p": 89, "C 2p": 8, "O 2p": 1, "the rest": 2}, "shares_within_0.3_eV_of_the_conduction_band_bottom_percent": {"O 2p": 5, "N 2p": 3, "H 1s": 3, "S 3p": 1, "the rest": 88}, "shares_of_the_highest_filled_state_percent": {"N 2p": 90, "C 2p": 7, "the rest": 2}, "shares_of_the_lowest_empty_state_percent": {"O 2p": 4, "H 1s": 3, "N 2p": 3, "the rest": 89}}, "structure": {"cell": {"a": 6.623, "b": 9.181, "c": 9.653, "alpha": 65.75, "beta": 72.8, "gamma": 70.84}, "sites": [["Cd", "2i", 0.1301, 0.2143, 0.3972], ["Cd", "2i", 0.3258, 0.3976, 0.6612], ["C", "2i", 0.2448, 0.0946, 0.9769], ["C", "2i", 0.2434, 0.3044, 0.0245], ["O", "2i", 0.0153, 0.7595, 0.3551], ["O", "2i", 0.046, 0.5006, 0.3319], ["O", "2i", 0.1957, 0.963, 0.5727], ["O", "2i", 0.2386, 0.6772, 0.6358], ["O", "2i", 0.2694, 0.6828, 0.1431], ["O", "2i", 0.3426, 0.5372, 0.4009], ["O", "2i", 0.4863, 0.8226, 0.4169], ["O", "2i", 0.4909, 0.2312, 0.3188], ["N", "2i", 0.1864, 0.0629, 0.1297], ["N", "2i", 0.1834, 0.1978, 0.1618], ["N", "2i", 0.26, 0.9936, 0.9049], ["N", "2i", 0.258, 0.4568, 0.9972], ["N", "2i", 0.2825, 0.2462, 0.9075], ["H", "2i", 0.1155, 0.9719, 0.2114], ["H", "2i", 0.263, 0.8741, 0.9707], ["H", "2i", 0.2389, 0.4933, 0.0866], ["H", "2i", 0.3338, 0.0206, 0.7924], ["H", "2i", 0.3594, 0.5086, 0.9011], ["S", "2i", 0.1687, 0.6239, 0.3055], ["S", "2i", 0.3619, 0.8079, 0.5757]], "relaxed_in": "r²SCAN+rVV10", "starting_structure": "a measured one from the Crystallography Open Database"}, "ground_state": {"method": "r²SCAN+rVV10", "program": "our DFT code", "energy_above_hull_meV_per_atom": 81, "magnetic_order": "none"}, "notes_on_the_results": {"notes": ["What a shell has below the lowest energy that is counted, as in the 2s bands of N, O and F, is left out, so its count can be short. That limit may run through a band here, so the marks and centres of C 2p, N 2p and H 1s may depend on it.", "The rest of the states lies in shells that aren't named, such as most elements' outer s, or in no orbital, as between the atoms. At the conduction-band bottom it is so large that the named shells are a poor description. Most metals' empty p shells aren't projected on, so their neighbours' counts and shares take in part of that weight."]}, "run_times": {"this_property": ["Our DFT code, r²SCAN+rVV10 single point with density of states (48 atoms, 36 k-points, 441-point k-mesh for the density of states): 2.6 min on 16 vCPUs (AMD EPYC)."]}}